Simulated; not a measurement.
{"formula": "In3Se", "space_group": "Cmmm", "property": "electric field gradients and quadrupole couplings", "method": {"name": "r²SCAN+rVV10", "program": "dft", "known_error": "In our tests on 74 crystals, 83 quadrupole couplings of various elements lay typically 10% from the measured ones, and within 25% four times in five, though small ones can be far off."}, "notes": ["The gradients are for atoms at rest. Vzz is the tensor's principal value of largest size. A coupling is the size of eQVzz/h, for the isotope's tabulated quadrupole moment Q (Stone, IAEA, INDC(NDS)-0833, 2021). A site's number counts its element's sites in the structure's order.", "Spin–orbit coupling is left out, which can move the gradients at and beside In. In our tests it moved some heavy elements' by next to nothing, and Bi's in Bi₂Se₃ by over half."], "caution": "Some of these results are doubtful; see the notes after them.", "values": {"sites": {"In1": {"Vzz_1e21_V_per_m2": -8.44, "asymmetry": 0.01, "Vzz_axis": "along b", "isotope": "115In", "quadrupole_coupling_size_MHz": 158, "highest_NQR_line_MHz": 26.3}, "In2": {"Vzz_1e21_V_per_m2": -10.2, "asymmetry": 0.41, "Vzz_axis": "along a (towards a neighbouring In)", "isotope": "115In", "quadrupole_coupling_size_MHz": 190, "highest_NQR_line_MHz": 31.2}, "Se": {"Vzz_1e21_V_per_m2": -11.3, "asymmetry": 0.66}}}, "structure": {"cell": {"a": 6.042, "b": 9.061, "c": 3.875}, "sites": [["In", "2a", 0, 0, 0], ["In", "4j", 0, 0.2689, 0.5], ["Se", "2b", 0.5, 0, 0]], "relaxed_in": "r²SCAN+rVV10", "starting_structure": "a calculated one from the Alexandria database"}, "ground_state": {"method": "r²SCAN+rVV10", "program": "dft", "energy_above_hull_meV_per_atom": 76, "magnetic_order": "none"}, "notes_on_the_results": {"notes": ["By Löwdin's projections, In1's p orbital along the axis of Vzz holds 0.60 electrons, and the two across it 0.44 each on average; In2's p orbital along the axis of Vzz holds 0.68 electrons, and the two across it 0.52 each on average. These counts move charge from anions to cations, so they compare only between sites with like neighbours, and to about 0.03 electron. In our tests an imbalance of under 0.2 electron followed the gradient poorly.", "At Se, a coarser mesh of k-points may change the gradient by up to a quarter, or by 0.04 × 10²¹ V/m² where it is small."]}, "run_times": {"this_property": ["r²SCAN+rVV10 single point with electric field gradients, 2 runs (4 atoms): 12 s (3,840 k-points) and 28 s (10,200 k-points) on 16 vCPUs (AMD EPYC).", "r²SCAN+rVV10 single point (4 atoms, 2,016 k-points): 16 s on 16 vCPUs (Intel Xeon).", "Together these used 15 vCPU-minutes."]}}